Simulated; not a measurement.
{"series": "CH3CH(CH3)NH* → CH3CH(CH3)N* + H*, on the clean faces of conductors", "what_changes": "the face", "about": "These values are gathered from the members' own records, and the series may have further members that aren't given here. A pair of members is compared in the methods that have both. The methods disagree on it if two put it in opposite orders, each by more than any stated margin, and it's otherwise too close to tell if one is within that margin. Signs are counted likewise. A percentage is null where the mean size is within the margin. Agreement between methods doesn't show that they're right.", "quantities": [{"quantity": "the reaction's energy, in eV", "methods_and_checks": ["Plane-wave PAW DFT. rev-vdW-DF2 made the structures and vibrations, from starts that learned potentials proposed, and r²SCAN+rVV10, optB88-vdW and RPBE are single points on those structures. optB88-vdW is close kin to rev-vdW-DF2, so their agreement shows little, and RPBE has no dispersion, so it binds large fragments too weakly. A star marks what is adsorbed. Each fragment is alone in its cell on a clean face, where a film that grows is crowded and rough. Energies are electronic, with no zero-point energy unless they say so. Against 9 binding energies of H, O and small molecules on Ru, Rh and Ir, derived from measurements, the mean absolute error was 0.33 eV (29% of the mean size) in rev-vdW-DF2, 0.49 (43%) in r²SCAN+rVV10, 0.33 (29%) in optB88-vdW and 0.29 (25%) in RPBE. In rev-vdW-DF2, all of them were too strong. RPBE's error is mostly that of NH₃ and two alkanes, which it binds too weakly or not at all. In rev-vdW-DF2, 7 differences between them of over 0.2 eV (0.61 on average) were 25% off, and 100% had the right sign. So rev-vdW-DF2 missed our pass mark (0.2 eV and 25%, with differences under 50% off and 85% right in sign). Trends between faces are barely tested. No measured case had a halogen, a precursor or a large ligand, or was on Mo or a compound."], "members": [{"member": "CoSi₂(110)", "rev-vdW-DF2": 0.11, "r²SCAN+rVV10": 0.03, "optB88-vdW": 0.07, "RPBE": 0.15}, {"member": "CoSi₂(111)", "rev-vdW-DF2": 0.75, "r²SCAN+rVV10": 0.79, "optB88-vdW": 0.76, "RPBE": 0.77}, {"member": "NiAl(100)", "rev-vdW-DF2": 0.28, "r²SCAN+rVV10": 0.36, "optB88-vdW": 0.17, "RPBE": 0.34}, {"member": "NiAl(110)", "rev-vdW-DF2": -0.22, "r²SCAN+rVV10": -0.32, "optB88-vdW": -0.22, "RPBE": -0.05}, {"member": "NiSi(010)", "rev-vdW-DF2": -0.22, "r²SCAN+rVV10": -0.34, "optB88-vdW": -0.26, "RPBE": -0.14}, {"member": "NiSi(111)", "rev-vdW-DF2": -0.3, "r²SCAN+rVV10": -0.37, "optB88-vdW": -0.36, "RPBE": -0.08}, {"member": "NiSi₂(111)", "rev-vdW-DF2": 0.97, "r²SCAN+rVV10": 1.16, "optB88-vdW": 0.91, "RPBE": 1.2}, {"member": "Ni₂Al₃(10-11)", "rev-vdW-DF2": -0.03, "r²SCAN+rVV10": -0.05, "optB88-vdW": -0.12, "RPBE": 0.2}, {"member": "η₂-CuAl(001)", "rev-vdW-DF2": 0.75, "r²SCAN+rVV10": 0.72, "optB88-vdW": 0.68, "RPBE": 0.93}, {"member": "θ-CuAl₂(001)", "rev-vdW-DF2": -0.17, "r²SCAN+rVV10": -0.01, "optB88-vdW": -0.3, "RPBE": -0.12}, {"member": "θ-CuAl₂(101)", "rev-vdW-DF2": -0.01, "r²SCAN+rVV10": 0.03, "optB88-vdW": -0.07, "RPBE": 0.12}], "agreement": {"margin": 0.05, "all methods but RPBE": {"on_each_member's_sign": {"agree": 7, "disagree": 0, "too_close_to_tell": 4}, "on_each_pair's_order": {"agree": 44, "disagree": 1, "too_close_to_tell": 10}}, "all methods": {"on_each_member's_sign": {"agree": 6, "disagree": 2, "too_close_to_tell": 3}, "on_each_pair's_order": {"agree": 42, "disagree": 4, "too_close_to_tell": 9}}, "r²SCAN+rVV10 against rev-vdW-DF2": {"on_each_member's_sign": {"agree": 7, "disagree": 0, "too_close_to_tell": 4}, "on_each_pair's_order": {"agree": 44, "disagree": 0, "too_close_to_tell": 11}, "mean_difference": 0.00818, "mean_absolute_difference_as_percent_of_the_mean_size": 24.4, "mean_absolute_difference_in_changes_between_members_as_percent_of_their_mean_size": 23.7}, "optB88-vdW against rev-vdW-DF2": {"on_each_member's_sign": {"agree": 9, "disagree": 0, "too_close_to_tell": 2}, "on_each_pair's_order": {"agree": 50, "disagree": 0, "too_close_to_tell": 5}, "mean_difference": -0.0591, "mean_absolute_difference_as_percent_of_the_mean_size": 17.6, "mean_absolute_difference_in_changes_between_members_as_percent_of_their_mean_size": 9.5}, "RPBE against rev-vdW-DF2": {"on_each_member's_sign": {"agree": 8, "disagree": 0, "too_close_to_tell": 3}, "on_each_pair's_order": {"agree": 45, "disagree": 1, "too_close_to_tell": 9}, "mean_difference": 0.128, "mean_absolute_difference_as_percent_of_the_mean_size": 37.0, "mean_absolute_difference_in_changes_between_members_as_percent_of_their_mean_size": 18.7}}}, {"quantity": "the barrier, as the rise from the reactants to the highest of them, the top and the products, in eV", "methods_and_checks": ["Plane-wave PAW DFT. rev-vdW-DF2 made the structures and vibrations, from starts that learned potentials proposed, and r²SCAN+rVV10, optB88-vdW and RPBE are single points on those structures. optB88-vdW is close kin to rev-vdW-DF2, so their agreement shows little, and RPBE has no dispersion, so it binds large fragments too weakly. A star marks what is adsorbed. Each fragment is alone in its cell on a clean face, where a film that grows is crowded and rough. Energies are electronic, with no zero-point energy unless they say so. Against 15 barriers of small molecules on Ru, Rh, Ir and NiAl, derived from measurements (three are those of functionals that match molecular beams, one of them RPBE), the mean absolute error was 0.41 eV (46% of the mean size) in rev-vdW-DF2, 0.50 (55%) in r²SCAN+rVV10, 0.35 (39%) in optB88-vdW and 0.16 (18%) in RPBE. On average rev-vdW-DF2 put the 7 from the gas 0.56 eV (77%) too low, the 5 splittings on the surface 0.29 eV (31%) too low and the 3 recombinations 0.28 eV (22%) too high. In rev-vdW-DF2, 29 differences between them of over 0.2 eV (0.87 on average) were 58% off, and 86% had the right sign. So rev-vdW-DF2 missed our pass mark (0.2 eV and 25%, with differences under 50% off and 85% right in sign). RPBE met it. Trends between faces are barely tested. No measured case had a halogen, a precursor or a large ligand, or was on Mo or a silicide."], "members": [{"member": "CoSi₂(110)", "rev-vdW-DF2": 1.1, "r²SCAN+rVV10": 1.17, "optB88-vdW": 1.14, "RPBE": 1.16}, {"member": "CoSi₂(111)", "rev-vdW-DF2": 1.49, "r²SCAN+rVV10": 1.59, "optB88-vdW": 1.5, "RPBE": 1.53}, {"member": "NiAl(100)", "rev-vdW-DF2": 1.2, "r²SCAN+rVV10": 1.32, "optB88-vdW": 1.17, "RPBE": 1.27}, {"member": "NiAl(110)", "rev-vdW-DF2": 0.88, "r²SCAN+rVV10": 0.86, "optB88-vdW": 0.91, "RPBE": 1.0}, {"member": "NiSi(010)", "rev-vdW-DF2": 1.05, "r²SCAN+rVV10": 1.16, "optB88-vdW": 1.07, "RPBE": 1.12}, {"member": "NiSi(111)", "rev-vdW-DF2": 0.72, "r²SCAN+rVV10": 0.77, "optB88-vdW": 0.73, "RPBE": 0.95}, {"member": "NiSi₂(111)", "rev-vdW-DF2": 1.67, "r²SCAN+rVV10": 1.81, "optB88-vdW": 1.7, "RPBE": 1.9}, {"member": "Ni₂Al₃(10-11)", "rev-vdW-DF2": 1.54, "r²SCAN+rVV10": 1.61, "optB88-vdW": 1.51, "RPBE": 1.75}, {"member": "η₂-CuAl(001)", "rev-vdW-DF2": 1.49, "r²SCAN+rVV10": 1.6, "optB88-vdW": 1.48, "RPBE": 1.57}, {"member": "θ-CuAl₂(001)", "rev-vdW-DF2": 1.21, "r²SCAN+rVV10": 1.39, "optB88-vdW": 1.17, "RPBE": 1.3}, {"member": "θ-CuAl₂(101)", "rev-vdW-DF2": 1.37, "r²SCAN+rVV10": 1.59, "optB88-vdW": 1.38, "RPBE": 1.51}], "agreement": {"margin": 0.05, "all methods but RPBE": {"on_each_member's_sign": {"agree": 11, "disagree": 0}, "on_each_pair's_order": {"agree": 45, "disagree": 0, "too_close_to_tell": 10}}, "all methods": {"on_each_member's_sign": {"agree": 11, "disagree": 0}, "on_each_pair's_order": {"agree": 44, "disagree": 0, "too_close_to_tell": 11}}, "r²SCAN+rVV10 against rev-vdW-DF2": {"on_each_member's_sign": {"agree": 11, "disagree": 0}, "on_each_pair's_order": {"agree": 47, "disagree": 0, "too_close_to_tell": 8}, "mean_difference": 0.105, "mean_absolute_difference_as_percent_of_the_mean_size": 8.7, "mean_absolute_difference_in_changes_between_members_as_percent_of_their_mean_size": 21.1}, "optB88-vdW against rev-vdW-DF2": {"on_each_member's_sign": {"agree": 11, "disagree": 0}, "on_each_pair's_order": {"agree": 48, "disagree": 0, "too_close_to_tell": 7}, "mean_difference": 0.00364, "mean_absolute_difference_as_percent_of_the_mean_size": 1.9, "mean_absolute_difference_in_changes_between_members_as_percent_of_their_mean_size": 9.1}, "RPBE against rev-vdW-DF2": {"on_each_member's_sign": {"agree": 11, "disagree": 0}, "on_each_pair's_order": {"agree": 48, "disagree": 0, "too_close_to_tell": 7}, "mean_difference": 0.122, "mean_absolute_difference_as_percent_of_the_mean_size": 9.8, "mean_absolute_difference_in_changes_between_members_as_percent_of_their_mean_size": 23.1}}}]}